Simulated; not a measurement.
{"formula": "YCoIrB2", "space_group": "I-4m2", "property": "Mössbauer parameters", "of": {"nucleus": "193Ir"}, "method": {"name": "r²SCAN", "program": "dft", "known_error": "These runs use's own PAW data, which differ from the ground state's."}, "notes": ["Spin–orbit coupling is left out, which can move the gradients at and beside Ir. In our tests it moved some heavy elements' by next to nothing, and Bi's in Bi₂Se₃ by over half.", "The remaining notes are on the crystal's structure and ground state.", "r²SCAN puts the magnetic metals Cr, Fe and Co too low in energy beside many of their compounds, so one that has been made can seem unstable, most of all where that element is among its competing phases."], "values": {"sites": {"Ir": {"isomer_shift_mm_per_s": 1.26, "quadrupole_splitting_mm_per_s": 3.68, "Vzz_1e21_V_per_m2": 23.9, "asymmetry": 0, "Vzz_axis": "along c"}}}, "structure": {"cell": {"a": 3.689, "c": 9.534}, "sites": [["Y", "2a", 0, 0, 0], ["Co", "2c", 0, 0.5, 0.25], ["Ir", "2d", 0, 0.5, 0.75], ["B", "4e", 0, 0, 0.3514]], "relaxed_in": "r²SCAN", "starting_structure": "a calculated one from the Alexandria database"}, "ground_state": {"method": "r²SCAN", "program": "dft", "energy_above_hull_meV_per_atom": 31, "magnetic_order": "none"}, "notes_on_the_results": {"notes": ["The parameters are for atoms at rest. Velocities are for the γ ray of 73 keV. The splitting has the sign of eQVzz, for the ground level's tabulated quadrupole moment Q of +751 mb (Stone, IAEA, INDC(NDS)-0833, 2021).", "By Löwdin's projections in the DFT code, Ir's d orbitals hold 7.80 electrons, and dxy + dx²−y² − (dxz + dyz)/2 − dz² is −0.18, with z along the axis of Vzz. These counts move charge from anions to cations, so they compare only between sites with like neighbours, and to about 0.03 electron. A positive imbalance makes Vzz more positive, but uneven p orbitals, which aren't counted, often outweigh it.", "The isomer shift is against Ir metal, from the density at the nucleus by a straight line that is fitted to the measured shifts of 7 sites. So few sites make the known error itself unsure, and five of them are complex ions, which we calculated in salts of our own choice."]}, "run_times": {"this_property": ["r²SCAN single point with electric field gradients (5 atoms, 6,561 k-points): 78 s on 4 vCPUs (Intel Xeon).", "r²SCAN single point with electric field gradients on a coarser k-mesh as a check (5 atoms, 3,087 k-points): 41 s on 4 vCPUs (Intel Xeon).", "r²SCAN single point (5 atoms, 1,600 k-points): 16 s on 4 vCPUs (AMD EPYC).", "Together these used 9.0 vCPU-minutes."]}}